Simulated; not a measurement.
{"formula": "Al5P3Se3", "space_group": "Pmm2", "property": "band gap", "method": {"name": "HSE06, without phonons or spin–orbit coupling, but for the values that name the coupling", "program": "dft", "known_error": "In our tests on 150 semiconductors to which it gave 1 to 4 eV, HSE06 missed the measured gap by 0.3 eV on average, and was up to about 1 eV too narrow in ionic ones."}, "notes": ["Coordinates of k are in the reciprocal axes of the conventional cell."], "values": {"band_gap_eV": 1.67, "gap_type": "indirect", "valence_top_at": "Γ", "conduction_bottom_at": "zone-boundary point k = (0.5, 0.5, 0)", "least_direct_gap_eV": 1.75, "least_direct_gap_at": "Γ", "band_gap_with_spin_orbit_eV": 1.67}, "structure": {"cell": {"a": 3.866, "b": 11.598, "c": 5.53}, "sites": [["Al", "1a", 0, 0, 0], ["Al", "2g", 0, 0.3379, 0.0051], ["Al", "2h", 0.5, 0.1642, 0.4965], ["P", "1c", 0.5, 0, 0.7499], ["P", "2g", 0, 0.1679, 0.2482], ["Se", "1b", 0, 0.5, 0.2512], ["Se", "2h", 0.5, 0.3387, 0.7344]], "relaxed_in": "r²SCAN", "starting_structure": "a calculated one, made by putting other elements into a structure from the Materials Project or the Crystallography Open Database and relaxing it with the learned potential PET-OMat"}, "ground_state": {"method": "r²SCAN", "program": "dft", "energy_above_hull_meV_per_atom": 5, "band_gap_eV": 1.24, "magnetic_order": "none"}, "notes_on_the_results": {"notes": ["Spin–orbit coupling doesn't change the gap in r²SCAN on this structure, and so is taken not to change HSE06's."]}, "run_times": {"this_property": ["HSE06 single point with band energies (11 atoms, 64 k-points, bands at 2 k-points): 30 s on 16 vCPUs (AMD EPYC).", "r²SCAN+SOC single point with band energies (11 atoms, 32 k-points, with a search for the band edges over many further k-points): 42 s on 16 vCPUs (AMD EPYC).", "Together these used 19 vCPU-minutes.", "Of these, the runs added for a study of the band edges with spin–orbit coupling (methods run: r²SCAN+SOC) used 11 vCPU-minutes.", "A calculation may also rest on runs that weren't added for it."]}}